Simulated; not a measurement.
{"formula": "Ni2Ru2Rh7", "space_group": "P-1", "property": "relaxed structure and formation energy", "method": {"name": "r²SCAN", "program": "dft", "known_error": "On magnetic metals in our tests, it missed measured formation enthalpies by 0.08 eV per atom and volumes by 2% on average. Its competing phases and elements may have used any of our builds. Put on one zero, their energies agreed within 0.13 meV per atom in nine of ten, but about one magnetic run in fifty ended in another state."}, "notes": ["A learned potential took the relaxation's first steps, and DFT finished it. No distortion of lower symmetry was looked for, except any that an order of spins or orbitals brings, so the crystal may be unstable against one.", "The hull is built from a list of measured and predicted phases of these elements, in the same method. Most of those were relaxed by a learned potential and then loosely by DFT, which in a few left the potential's cell as it was.", "In our tests the cohesive energies of 22 transition metals missed by 0.4 eV per atom on average, and a compound carries its elements' errors in proportion.", "The states at the Fermi level are averaged over about 0.1 eV.", "A label such as Rh1 counts that element's sites, in the structure's order.", "The formation energy is relative to ferromagnetic fcc Ni, hcp Ru and fcc Rh.", "Our list of phases has no other structure of this formula, so none was compared.", "r²SCAN can give a metal moments that are too large, or that the real one lacks, and can choose the wrong order."], "caution": "Some of these results are doubtful; see the notes after them.", "structure": {"cell": {"a": 4.587, "b": 5.919, "c": 5.945, "alpha": 107.24, "beta": 97.43, "gamma": 105.07}, "sites": [["Ni", "2i", 0.088, 0.3658, 0.8229], ["Ru", "2i", 0.3705, 0.4597, 0.2784], ["Rh", "1a", 0, 0, 0], ["Rh", "2i", 0.1798, 0.7212, 0.6405], ["Rh", "2i", 0.2707, 0.0946, 0.4594], ["Rh", "2i", 0.453, 0.8082, 0.09]], "relaxed_in": "r²SCAN", "before_relaxation": {"source": "a calculated one from the Alexandria database", "space_group": "P-1", "cell": {"a": 4.642, "b": 5.986, "c": 6.016, "alpha": 107.21, "beta": 97.49, "gamma": 105.09}, "sites": [["Ni", "2i", 0.0891, 0.3657, 0.823], ["Ru", "2i", 0.3698, 0.4604, 0.2777], ["Rh", "1a", 0, 0, 0], ["Rh", "2i", 0.18, 0.7213, 0.6404], ["Rh", "2i", 0.2704, 0.0937, 0.459], ["Rh", "2i", 0.4528, 0.8089, 0.09]]}}, "values": {"formation_energy_eV_per_atom": 0.045, "energy_above_hull_meV_per_atom": 49, "cohesive_energy_eV_per_atom": 5.41, "band_gap_eV": 0.0, "states_at_fermi_level_per_eV_per_atom": 1.15, "unenhanced_sommerfeld_coefficient_mJ_per_K2_per_mol_of_atoms": 2.7, "density_g_per_cm3": 11.9, "volume_Å3_per_atom": 13.19, "magnetic_order": "ferromagnetic", "kind_of_order_is_decided_in_this_method": false, "net_moment_μB_per_formula_unit": 1.96, "dimensions_of_bonding": 3, "is_polar": false, "nearest_neighbours_Å": {"Ru–Rh": 2.59, "Ni–Ni": 2.6, "Ni–Rh": 2.6}, "neighbours": {"Ni": "1 Ni at 2.60 Å, 8 Rh at 2.60 to 2.71 Å and 3 Ru (2 at 2.65 and 1 at 2.67 Å) [cuboctahedron]", "Ru": "8 Rh at 2.59 to 2.69 Å, 1 Ru at 2.59 Å and 3 Ni (2 at 2.65 and 1 at 2.67 Å) [cuboctahedron]", "Rh1": "2 Ni at 2.64 Å, 8 Rh (2 at 2.65, 2 at 2.66 and 4 at 2.68 Å) and 2 Ru at 2.69 Å [cuboctahedron]", "Rh2": "2 Ni at 2.60 and 2.71 Å, 7 Rh at 2.61 to 2.72 Å and 3 Ru (1 at 2.61, 1 at 2.64 and 1 at 2.65 Å) [cuboctahedron]", "Rh3": "2 Ru at 2.60 and 2.65 Å, 8 Rh at 2.61 to 2.72 Å and 2 Ni at 2.66 and 2.68 Å [cuboctahedron]", "Rh4": "2 Ru at 2.59 and 2.65 Å, 3 Ni (1 at 2.60, 1 at 2.61 and 1 at 2.63 Å) and 7 Rh at 2.63 to 2.75 Å [cuboctahedron]"}, "lowest_mixture_of_other_formulas": [{"formula": "RuRh8", "space_group": "I4/mmm", "share_of_atoms": 0.526, "formation_energy_eV_per_atom": -0.002, "structure_is_from": "Alexandria"}, {"formula": "RuRh", "space_group": "P-3m1", "share_of_atoms": 0.247, "formation_energy_eV_per_atom": -0.008, "structure_is_from": "Alexandria"}, {"formula": "Ni4Rh", "space_group": "I4/m", "share_of_atoms": 0.227, "formation_energy_eV_per_atom": -0.002, "structure_is_from": "Alexandria"}], "energy_above_that_mixture_meV_per_atom": 49}, "notes_on_the_results": {"notes": ["The magnetic order is undecided, since the lowest states are too close to rank with confidence."]}, "run_times": {"relaxation_and_ground_state": ["The learned potential PET-OMat, first guess at the structure, which DFT may not use (11 atoms): 8 s on 4 vCPUs (AMD EPYC).", "r²SCAN single point (11 atoms, 80 k-points, spin-polarised): 45 s on 4 vCPUs (Intel Xeon).", "r²SCAN single point, 26 runs: from 12 s (11 atoms, 240 k-points, spin-polarised, light settings) to 2.7 min (22 atoms, 120 k-points, spin-polarised, light settings) on 16 vCPUs (Intel Xeon), summing to 32 min.", "r²SCAN relaxation (11 atoms, 288 k-points, spin-polarised, 5 steps): 64 s on 16 vCPUs (Intel Xeon).", "r²SCAN single point (11 atoms, 240 k-points, spin-polarised, light settings): 8.3 min on 16 vCPUs (Intel Xeon).", "r²SCAN single point with band energies, 2 runs (11 atoms, 672 k-points, bands at 352 k-points, spin-polarised): 82 s to 2.0 min each on 16 vCPUs (Intel Xeon).", "Together these used 12 vCPU-hours."]}}